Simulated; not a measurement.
{"formula": "Mg3Rh3Ga2B", "space_group": "P-62m", "property": "Bader charges", "method": {"name": "r²SCAN, with Bader's analysis of the density", "program": "our DFT code", "known_error": "In our tests on over 100 crystals, our DFT code's and VASP's mean charges of an element differed by 0.01 e in the median, and by about 0.3 e at most, in perchlorates, where our DFT code's match a calculation with all the electrons."}, "notes": ["A Bader charge is not an oxidation state: in a salt it's usually smaller, and in an alloy it also counts how the atoms share the space.", "Our own script averages the atoms' charges, and gives any maximum of the density on a bond between two like atoms of a non-metal or metalloid to those atoms.", "Electrons between the atoms, as in an electride, count as an atom's unless the density has a maximum there."], "structure": {"cell": {"a": 6.803, "c": 3.16}, "sites": [["Mg", "3f", 0.3715, 0, 0], ["Rh", "3g", 0.7598, 0, 0.5], ["Ga", "2d", "1/3", "2/3", 0.5], ["B", "1a", 0, 0, 0]], "relaxed_in": "r²SCAN", "starting_structure": "a calculated one from the Alexandria database"}, "values": {"mean_charges_e": {"Mg": 1.61, "Rh": -1.04, "Ga": -0.74, "B": -0.25}, "mean_basin_volumes_Å3": {"Mg": 5.2, "Rh": 20.6, "Ga": 20.2, "B": 8.7}}, "ground_state": {"method": "r²SCAN", "program": "our DFT code", "energy_above_hull_meV_per_atom": 66, "magnetic_order": "none"}, "run_times": {"this_property": ["Our DFT code, r²SCAN single point with Bader charges (9 atoms, 1,024 k-points): 44 s on 4 vCPUs (AMD EPYC)."]}}